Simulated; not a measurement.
{"formula": "ZrP2S8", "space_group": "P-4n2", "property": "surface energy and band edges", "of": {"face": "(0 0 1)", "termination": "half a plane of S, with P at 0.53 Å beneath it as cut"}, "method": {"name": "r²SCAN+rVV10 on a slab, with HSE06 for the band edges that are marked so", "program": "dft", "known_error": "In our tests on ten faces, ionisation energies were on average 0.4 eV off in HSE06 and 0.8 in r²SCAN, and up to 1.1 and 1.7 too low (MgO), and seven faces' affinities 0.3 and 0.4 eV off on average, and up to 0.9 and 1.2; the surface energy is untested."}, "notes": ["The cut leaves half of one plane on each side, and a face that ends in a whole plane can have very different values.", "The cut breaks 2.6 P–S (2.11 Å) bonds per nm², for the two new faces together.", "The slab is bare and stoichiometric. A learned potential (PET-OMat) chose its cut and starting positions, from which r²SCAN+rVV10 relaxed it, with its middle held. A reconstruction may have been missed.", "The remaining notes are on the crystal's structure and ground state.", "The gap in r²SCAN+rVV10 is typically 20 to 30% too narrow, by our tests."], "values": {"surface_energy_J_per_m2": 0.22, "ionisation_energy_eV": 6.14, "electron_affinity_eV": 4.54, "ionisation_energy_hse06_eV": 6.5, "electron_affinity_hse06_eV": 4.26, "gap_at_face_eV": 1.6, "tensile_surface_stress_averaged_over_directions_N_per_m": 0.0, "outer_atoms_move_out_from_slab_middle_A": {"S": 0.04}}, "structure": {"cell": {"a": 12.437, "c": 7.184}, "sites": [["Zr", "4f", 0.0958, 0.4042, 0.25], ["P", "8i", 0.0743, 0.168, 0.0764], ["S", "8i", 0.0055, 0.7834, 0.3007], ["S", "8i", 0.0197, 0.8572, 0.8359], ["S", "8i", 0.0567, 0.5606, 0.4906], ["S", "8i", 0.1848, 0.2746, -0.0044]], "relaxed_in": "r²SCAN+rVV10", "starting_structure": "a guess, made by putting other elements into another crystal's structure, and relaxing or resizing it with learned potentials", "slab": {"atoms": 132, "thickness_A": 21.6, "surface_cell": {"a": 12.44, "b": 12.44, "gamma": 90.0}}}, "ground_state": {"method": "r²SCAN+rVV10", "program": "dft", "energy_above_hull_meV_per_atom": 3, "magnetic_order": "none"}, "notes_on_the_results": {"notes": ["Another cut of this face gives 0.27 J/m²."]}, "run_times": {"this_property": ["The learned potential PET-OMat, first guess at the structure, which DFT may not use (44 atoms): 18 s on 4 vCPUs (AMD EPYC).", "The learned potential PET-OMat, screening and relaxations of candidate slabs, 4 runs: from 2.5 min (at most 128 atoms, 1 face) to 11 min (at most 200 atoms, 6 faces) on 16 vCPUs (AMD EPYC), summing to 25 min.", "r²SCAN+rVV10 single point, 17 runs: from 13 s (44 atoms, 16 k-points) to 6.4 min (132 atoms, 20 k-points, cell with vacuum) on 16 vCPUs, summing to 21 min.", "r²SCAN+rVV10 single point (44 atoms, 12 k-points): 52 s on 4 vCPUs (Intel Xeon).", "r²SCAN+rVV10 relaxation in a fixed cell, 8 runs (cell with vacuum): from 45 s (44 atoms, 6 k-points, 7 steps) to 3.2 min (88 atoms, 4 k-points, 9 steps) on 16 vCPUs (Intel Xeon), summing to 15 min.", "r²SCAN+rVV10 single point with band energies, 3 runs (132 atoms, 4 k-points, cell with vacuum): from 3.6 min (bands at 8 k-points) to 4.8 min (bands at 12 k-points) on 16 vCPUs (Intel Xeon), summing to 12 min.", "r²SCAN+rVV10 single point with band energies (44 atoms, 8 k-points, bands at 1 k-point): 34 s on 4 vCPUs (Intel Xeon).", "HSE06 single point (44 atoms, 4 k-points): 28 s on 32 vCPUs (Intel Xeon).", "HSE06 single point, 3 runs (88 atoms, 1 k-point, cell with vacuum): 65 s to 1.7 min each on 16 vCPUs (Intel Xeon), summing to 4.2 min.", "Together these used 21 vCPU-hours.", "These runs were for 6 cuts of its faces together."]}}